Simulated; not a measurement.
{"formula": "YbPdGa", "space_group": "Pnma", "property": "surface energy and work function", "of": {"face": "(1 0 0)", "terminations": ["Yb, with Yb at 0.25 Å beneath it as cut", "Ga, with Pd at 0.32 Å beneath it as cut"]}, "method": {"name": "r²SCAN on a slab", "program": "dft", "known_error": "In our r²SCAN tests, work functions were 0.2 eV too low on average and up to 0.7 (37 faces of 16 crystals), and five elements' mean surface energies within 21% of measurement; compounds' are untested."}, "notes": ["The surface stress is rough: in our test on one face of a metal, it went from 0.8 to 1.9 N/m with the mesh and the thickness.", "The cut breaks 17.9 Yb–Ga (3.09 to 3.23 Å), 14.9 Yb–Pd (2.93 to 3.12 Å), 6.0 Pd–Ga (2.65 Å) and 6.0 Yb–Yb (3.57 Å) bonds per nm², for the two new faces together.", "The slab's two sides differ, so its energy and stress are their means, and any pair of numbers is in the order of the terminations.", "The slab is bare and stoichiometric. A learned potential (PET-OMat) chose its cut and starting positions, from which r²SCAN relaxed it, with its middle held. A reconstruction may have been missed, and no other thickness was tried.", "The values leave out spin–orbit coupling.", "The remaining notes are on the crystal's structure and ground state.", "r²SCAN binds trivalent Yb too weakly, by about 0.6 eV for each Yb atom beyond its usual error, and divalent YbCl₂ by 0.4, in our tests against measurement. It also puts Yb's filled 4f levels too high, which narrows the gap of a compound of divalent Yb or closes it."], "caution": "The crystal's structure or ground state is in some doubt; see the notes after the results.", "values": {"mean_surface_energy_J_per_m2": 1.2, "work_function_eV": [2.65, 4.37], "mean_tensile_surface_stress_averaged_over_directions_N_per_m": 0.7, "outer_atoms_move_out_from_slab_middle_A": [{"Yb": -0.17}, {"Ga": -0.21}]}, "structure": {"cell": {"a": 6.927, "b": 4.399, "c": 7.635}, "sites": [["Yb", "4c", 0.0178, 0.25, 0.192], ["Pd", "4c", 0.2858, 0.25, 0.8955], ["Ga", "4c", 0.1676, 0.25, 0.5733]], "relaxed_in": "r²SCAN", "starting_structure": "a calculated one from the Materials Project", "slab": {"atoms": 24, "thickness_A": 13.9, "surface_cell": {"a": 4.4, "b": 7.63, "gamma": 90.0}}}, "ground_state": {"method": "r²SCAN", "program": "dft", "energy_above_hull_meV_per_atom": 0, "magnetic_order": "none"}, "notes_on_the_results": {"notes": ["Another cut of this face gives 1.21 J/m², as the mean of its two sides.", "Another cut of this face gives 1.21 J/m².", "The remaining notes are on the crystal's structure and ground state.", "Learned potentials relaxed some other structures of this formula and put them higher, and DFT didn't calculate them, so one may still be lower.", "Spin–orbit coupling takes the ground state's density of states at the Fermi level from 0.94 to 1.65 per eV per atom. So large a change may come from a sharp peak, and is then unreliable."]}, "run_times": {"this_property": ["The learned potential PET-OMat, first guess at the structure, which DFT may not use (12 atoms): 12 s on 4 vCPUs (AMD EPYC).", "The learned potential PET-OMat, screening and relaxations of candidate slabs, 4 runs (at most 112 atoms): from 35 s (1 face) to 4.0 min (14 faces) on 16 vCPUs (AMD EPYC), summing to 6.8 min.", "r²SCAN relaxation in a fixed cell, 7 runs (cell with vacuum): from 43 s (24 atoms, 54 k-points, 5 steps) to 3.8 min (48 atoms, 27 k-points, 4 steps) on 16 vCPUs (Intel Xeon), summing to 13 min.", "r²SCAN single point, 11 runs: from 30 s (12 atoms, 936 k-points) to 6.7 min (48 atoms, 52 k-points, cell with vacuum) on 16 vCPUs (Intel Xeon), summing to 19 min.", "Together these used 10 vCPU-hours.", "These runs were for 7 cuts of its faces together."]}}